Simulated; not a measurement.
{"formula": "Zn2P2Se6", "space_group": "R-3", "property": "Seebeck coefficient against doping and temperature", "of": {"carriers": "electrons"}, "method": {"name": "Boltzmann equation at a constant relaxation time, on HSE06's bands with spin–orbit coupling, as our own script fitted them to its levels and r²SCAN's", "program": "The DFT code and BoltzTraP2 26.3.1", "known_error": "In our only tests with gaps over 1 eV in r²SCAN, on three oxides and TiCoSb, whose gaps reach 2.2 eV, it fell short of all 14 measured coefficients, typically by a third."}, "notes": ["BoltzTraP2 interpolated the bands from 259 k-points that symmetry leaves distinct, and misses further points near the edges by about 1 meV.", "Each mass is that of one parabolic band with as many electrons and the same conductivity or Seebeck coefficient.", "The values without an axis are for grains of all orientations side by side.", "While one sign of carrier conducts, the coefficient depends on how the relaxation time changes with energy, and not on its length. The second set of values has scattering in proportion to the density of states, which in doped crystals missed measurements by more, nearly always falling short, and sometimes had the wrong sign.", "Doping only moves the Fermi level in the static crystal's bands, which is crude at 10²¹ per cm³. Phonon drag and polarons are left out, and whether the crystal can be so doped or so heated isn't calculated.", "The remaining notes are on the crystal's structure and ground state.", "The gap in r²SCAN+rVV10 is typically 20 to 30% too narrow, by our tests."], "caution": "Some of these results are doubtful; see the notes after them.", "structure": {"cell": {"a": 6.277, "c": 20.019}, "sites": [["Zn", "6c", 0, 0, 0.1675], ["P", "6c", 0, 0, 0.4445], ["Se", "18f", 0.0035, 0.3313, 0.917]], "relaxed_in": "r²SCAN+rVV10", "starting_structure": "a calculated one from the Open Quantum Materials Database"}, "values": {"net_doping_per_cm3": [1e+18, 1e+19, 1e+20, 1e+21], "seebeck_coefficient_microvolt_per_K": {"300 K": [-312, -135, -37, null], "600 K": [-405, -216, -93, -90], "900 K": [-487, -296, -162, -121]}, "seebeck_coefficient_with_scattering_by_density_of_states_microvolt_per_K": {"300 K": [-261, -96, -8, null], "600 K": [-349, -162, -19, 69], "900 K": [-406, -214, -50, 66]}, "seebeck_coefficient_by_axis_microvolt_per_K": {"a": {"300 K": [-312, -135, -37, null], "600 K": [-406, -217, -96, -93], "900 K": [-489, -298, -166, -124]}, "c": {"300 K": [-312, -135, -32, null], "600 K": [-402, -212, -71, -44], "900 K": [-467, -274, -120, -63]}}, "conductivity_over_relaxation_time_1e18_per_ohm_m_s": {"300 K": [0.14, 1.3, 11, null], "600 K": [0.13, 1.2, 9.8, 46], "900 K": [0.11, 1.0, 8.2, 42]}, "conductivity_over_relaxation_time_by_axis_1e18_per_ohm_m_s": {"a": {"300 K": [0.19, 1.8, 15, null], "600 K": [0.17, 1.7, 13, 66], "900 K": [0.15, 1.4, 11, 60]}, "c": {"300 K": [0.041, 0.4, 3.1, null], "600 K": [0.038, 0.37, 2.7, 6.7], "900 K": [0.031, 0.29, 2.1, 6.1]}}, "fermi_level_above_the_conduction_band_bottom_eV": {"300 K": [-0.03, 0.06, 0.28, null], "600 K": [-0.11, 0.02, 0.25, 0.5], "900 K": [-0.23, -0.04, 0.19, 0.46]}, "conductivity_mass_in_electron_masses": {"300 K": [0.21, 0.21, 0.26, null], "600 K": [0.22, 0.23, 0.29, 0.61], "900 K": [0.26, 0.27, 0.34, 0.67]}, "seebeck_mass_in_electron_masses": {"300 K": [0.24, 0.24, 0.26, null], "600 K": [0.25, 0.26, 0.36, 1.6], "900 K": [0.32, 0.33, 0.49, 1.5]}, "highest_power_factor_over_relaxation_time_1e10_W_per_m_K2_s": {"300 K": 11, "600 K": 38, "900 K": 61}, "doping_at_that_power_factor_per_cm3": {"300 K": 8e+20, "600 K": 1e+21, "900 K": 1e+21}, "seebeck_coefficient_at_that_power_factor_microvolt_per_K": {"300 K": -52, "600 K": -90, "900 K": -121}, "with_a_coefficient_of_at_least_100_microvolt_per_K": {"highest_power_factor_over_relaxation_time_1e10_W_per_m_K2_s": {"300 K": 2.4, "600 K": 30}, "doping_at_that_power_factor_per_cm3": {"300 K": 1e+19, "600 K": 5e+20}, "seebeck_coefficient_at_that_power_factor_microvolt_per_K": {"300 K": -135, "600 K": -100}}, "gap_of_these_bands_eV": 2.22}, "ground_state": {"method": "r²SCAN+rVV10", "program": "dft", "energy_above_hull_meV_per_atom": 0, "magnetic_order": "none"}, "notes_on_the_results": {"notes": ["The bands are r²SCAN's, corrected by a fit to HSE06's own levels at 35 k-points. Near the edges the fit misses a point that is left out of it by about 2 meV, on average.", "The bands have a gap of 2.22 eV, against a gap of 1.70 eV in r²SCAN with spin–orbit coupling.", "Within 0.3 eV of their bottom, the conduction bands have minima at Γ (one valley).", "A null Seebeck coefficient at one doping is where the Fermi level would lie over 0.5 eV beyond the gap, which wasn't calculated.", "The highest power factor is sought among the dopings of 10¹⁷ to 10²¹ per cm³ that give the coefficient the carriers' own sign, and leave the Fermi level within 0.5 eV of the gap. At 300, 600 and 900 K it is still rising at one of those limits. At 300 and 600 K its coefficient is under 100 μV/K in size, so the carriers' own conduction of heat would leave a poor thermoelectric.", "The remaining notes are on the crystal's structure and ground state.", "An estimate puts this formula's other structure higher. It rests on a stored DFT result in the DFT code's r²SCAN, shifted by a fit to the scale of the DFT code's r²SCAN+rVV10. Only the shift depends on a structure that a learned potential relaxed."]}, "run_times": {"this_property": ["r²SCAN single point, 2 runs (10 atoms): 6 s (50 k-points) and 11 s (196 k-points) on 4 vCPUs (AMD EPYC).", "r²SCAN single point with band energies, 4 runs (10 atoms, 50 k-points): from 6 s (bands at 15 k-points) to 14 s (bands at 64 k-points) on 4 vCPUs (AMD EPYC), summing to 37 s.", "r²SCAN+SOC single point with band energies, 7 runs (10 atoms, 50 k-points): from 6 s (bands at 5 k-points) to 35 s (bands at 71 k-points) on 16 vCPUs, summing to 98 s.", "Gaussian-process model of a hybrid's correction to the bands, 3 runs: 1 to 2 s each on 4 vCPUs (AMD EPYC), summing to 5 s.", "HSE06+SOC single point with band energies, 2 runs (10 atoms, 25 k-points, light settings): 95 s (bands at 12 k-points) and 1.7 min (bands at 18 k-points) on 16 vCPUs (AMD EPYC).", "BoltzTraP2, band interpolation and Boltzmann transport (10 atoms, 8 bands, 259 irreducible k-points): 7 s on 4 vCPUs (AMD EPYC).", "BoltzTraP2, band interpolation and search for valleys (10 atoms, 8 bands, 259 irreducible k-points): 4 s on 4 vCPUs (AMD EPYC).", "Together these used 83 vCPU-minutes."]}}